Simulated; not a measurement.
{"material": "amorphous C₅₄B₄₆ at 2.424 g/cm³", "family": "covalent amorphous films", "design": {"base": "B", "second": "C", "second_percent": 54, "third": null, "third_percent": 0, "fourth": null, "fourth_percent": 0, "packing": 82}, "nominal_atomic_percent": {"B": 46.0, "C": 54.0}, "method": "One cell of this glass, which learned potentials quenched from the melt and DFT then relaxed. One cell's values scatter about the glass's. Springs hindered gas molecules from forming while it was hot, and where there is Si they also hinder any O from bonding to C or H. The density is an input. So fast a quench leaves far more dangling bonds than a real film has, and the composition may really crystallise or unmix. VASP then calculated the cells in r²SCAN+rVV10 at one k-point, without spin. A cell counts as relaxed if no force is over 0.15 eV/Å. A learned potential proposes how the ions follow a strain or a field, and directions in which it slides are pinned. That can leave one cell's modulus a fifth too high. The moduli are Voigt's averages, an upper bound. Neighbours are counted within 0.4 Å of the sum of their covalent radii but not across four-membered rings, and their means are over the atoms other than hydrogen. The mean bond length averages each kind of bond's median, and leaves out bonds to hydrogen. The formation energy is from the elements' crystals and molecules, whose runs had their own cutoff and k-meshes, with no correction. The electrons' responses are plain r²SCAN's. The spectrum is of independent electrons on a finer mesh, with the empty bands raised by HSE06's shift. The index is at 633 nm, from ε∞ in a finite field, with that spectrum's dispersion. A defect's absorption can pull a cell's index below √ε∞.", "check_against_measurements": {"summary": "Against measurements on deposited films, at their measured densities, this method's mean error, and its root-mean-square error in a change, were: Young's modulus 15% high and 31% (9 cases, and 4 with no value); index 31% high and 76% (10 cases, and 7 with no value); dielectric constant κ 4% low and 23% (13 cases, and 1 with no value). Over amorphous materials of all sorts, they were 1% high and 2% for 50 bond lengths, and 1% high and 13% for 53 coordination numbers. The index did no better than predicting no change. No formation energy or thermal conductivity was compared.", "properties": {"Young's modulus": {"bar": "missed, with an error in a change of 31%, against a bar of 22% and 143% for predicting no change", "least_change_taken_as_resolved": "37%"}, "dielectric constant κ": {"bar": "missed, with an error in a change of 23%, against a bar of 15% and 40% for predicting no change", "least_change_taken_as_resolved": "27%"}, "mean bond length": {"bar": "missed, with an error in a change of 2.7% among films, against a bar of 2% and 22% for predicting no change", "least_change_taken_as_resolved": "4%"}, "mean coordination number": {"bar": "missed, with an error in a change of 13% (15% among films), against a bar of 10% and 69% for predicting no change", "least_change_taken_as_resolved": "17%"}}, "failed": {"refractive index": "an error in a change of 76%, against a bar of 3.5% and 18% for predicting no change"}}, "atoms_in_the_cell": {"B": 46, "C": 54}, "density_g_per_cm3": 2.424, "youngs_modulus_gpa": 312.591, "mean_coordination": 3.96, "mean_bond_length_angstrom": 1.614, "formation_energy_ev_per_atom": 0.411, "pressure_gpa": 0.231, "bulk_modulus_gpa": 202.703, "shear_modulus_gpa": 125.742, "hse06_gap_between_levels_at_gamma_ev": 0.895, "failures": ["It gave no response to a field. The electrons didn't reach self-consistency."], "structure_from_the_learned_potential": {"cubic_cell_side_angstrom": 9.225, "positions_angstrom": {"B": [[3.137, 0.826, 2.284], [5.52, 7.597, 2.269], [0.893, 6.117, 6.781], [7.315, 0.445, 2.903], [5.27, 1.359, 6.013], [3.163, 8.675, 4.568], [4.743, 0.331, 1.533], [0.207, 2.675, 0.333], [2.178, 1.741, 4.008], [4.845, 4.449, 1.764], [6.111, 4.951, 2.978], [7.921, 5.237, 5.97], [5.552, 6.151, 7.809], [6.715, 6.64, 3.265], [8.164, 6.64, 8.688], [9.19, 7.498, 2.987], [2.687, 0.973, 7.091], [7.765, 3.812, 3.995], [5.32, 7.758, 8.933], [5.28, 2.621, 3.653], [2.375, 2.402, 1.776], [2.49, 8.579, 0.392], [5.832, 0.223, 4.103], [1.738, 3.631, 6.257], [4.171, 1.979, 1.403], [7.898, 1.194, 5.484], [0.535, 5.187, 4.155], [3.707, 6.527, 0.9], [6.659, 5.726, 0.377], [6.401, 3.186, 7.248], [2.17, 4.687, 0.554], [6.984, 3.178, 0.859], [7.752, 5.143, 2.334], [7.133, 7.148, 7.233], [7.279, 7.772, 4.705], [7.325, 1.758, 7.948], [2.138, 6.889, 4.159], [0.545, 2.362, 7.114], [4.522, 5.734, 3.181], [5.15, 4.272, 5.079], [1.994, 8.471, 7.108], [5.579, 7.483, 4.198], [3.692, 4.304, 8.6], [3.368, 3.718, 3.405], [0.427, 0.699, 9.017], [3.269, 5.944, 6.911]], "C": [[5.312, 4.178, 6.596], [0.7, 8.649, 2.133], [8.884, 1.916, 8.301], [0.385, 3.225, 5.658], [7.444, 0.08, 4.431], [8.664, 3.72, 2.65], [2.626, 3.146, 8.486], [1.772, 3.08, 0.48], [1.663, 9.22, 8.444], [1.284, 1.011, 5.102], [6.225, 3.771, 4.039], [1.931, 3.113, 3.169], [8.069, 6.724, 2.238], [5.703, 7.663, 7.441], [4.524, 8.024, 5.133], [8.765, 4.34, 5.081], [0.384, 6.099, 8.295], [6.258, 2.45, 8.917], [0.02, 0.39, 1.298], [8.35, 2.693, 1.539], [3.985, 6.987, 2.398], [4.434, 3.088, 2.422], [2.04, 5.207, 6.213], [6.773, 1.689, 6.473], [0.579, 6.804, 4.296], [2.753, 5.686, 4.994], [2.815, 7.657, 3.003], [0.1, 6.879, 5.706], [3.714, 5.015, 0.768], [4.476, 5.064, 7.451], [0.134, 1.769, 5.579], [6.516, 4.571, 1.385], [4.286, 8.937, 0.121], [2.163, 2.505, 7.239], [7.595, 7.11, 0.851], [3.488, 0.914, 3.9], [5.884, 9.175, 2.505], [8.308, 1.229, 1.951], [4.462, 0.774, 8.427], [4.315, 0.589, 7.02], [2.143, 8.607, 2.013], [1.972, 9.125, 5.674], [4.55, 8.226, 6.653], [3.847, 4.916, 4.364], [3.259, 7.481, 7.382], [7.165, 4.578, 7.137], [3.601, 7.581, 8.948], [7.893, 6.924, 5.875], [4.823, 1.42, 4.48], [0.786, 3.987, 3.141], [6.186, 7.258, 0.864], [1.2, 5.594, 9.154], [4.922, 1.881, 0.009], [6.991, 5.623, 8.114]]}}, "structure_relaxed_by_dft": {"cubic_cell_side_angstrom": 9.225, "positions_angstrom": {"B": [[3.142, 0.809, 2.252], [5.569, 7.645, 2.327], [0.966, 6.124, 6.856], [7.334, 0.452, 2.948], [5.318, 1.376, 6.001], [3.187, 8.68, 4.56], [4.761, 0.343, 1.509], [0.205, 2.653, 0.346], [2.204, 1.748, 3.971], [4.841, 4.407, 1.726], [6.096, 4.959, 2.969], [7.854, 5.211, 5.985], [5.485, 6.185, 7.835], [6.743, 6.652, 3.295], [8.156, 6.512, 8.73], [9.185, 7.479, 3.03], [2.825, 1.137, 6.704], [7.759, 3.799, 3.996], [5.313, 7.739, 8.962], [5.289, 2.598, 3.617], [2.401, 2.379, 1.779], [2.337, 8.439, 0.412], [5.859, 0.185, 4.059], [1.65, 3.628, 6.263], [4.18, 1.958, 1.376], [7.91, 1.148, 5.523], [0.499, 5.178, 4.202], [3.748, 6.532, 0.909], [6.618, 5.742, 0.367], [6.357, 3.162, 7.279], [2.207, 4.579, 0.543], [6.974, 3.211, 0.847], [7.756, 5.15, 2.343], [7.099, 7.152, 7.225], [7.35, 7.719, 4.719], [7.358, 1.798, 7.943], [2.154, 6.872, 4.193], [0.539, 2.251, 7.061], [4.533, 5.733, 3.203], [5.184, 4.274, 5.062], [1.992, 8.529, 7.141], [5.58, 7.529, 4.182], [3.648, 4.353, 8.557], [3.362, 3.764, 3.395], [0.397, 0.677, 9.076], [3.289, 6.057, 6.719]], "C": [[5.365, 4.253, 6.573], [0.67, 8.657, 2.193], [8.909, 1.942, 8.309], [0.313, 3.211, 5.674], [7.465, 0.036, 4.469], [8.66, 3.719, 2.655], [2.629, 3.14, 8.457], [1.803, 3.003, 0.483], [1.448, 8.97, 8.514], [1.288, 1.047, 5.024], [6.24, 3.734, 4.007], [1.956, 3.145, 3.165], [8.099, 6.72, 2.239], [5.72, 7.748, 7.472], [4.553, 8.033, 5.142], [8.71, 4.365, 5.096], [0.356, 5.996, 8.336], [6.258, 2.508, 8.88], [0.035, 0.441, 1.386], [8.316, 2.705, 1.54], [4.024, 7.001, 2.412], [4.437, 3.072, 2.396], [1.951, 5.15, 6.2], [6.794, 1.693, 6.466], [0.601, 6.802, 4.341], [2.854, 5.751, 5.13], [2.805, 7.614, 3.035], [0.163, 6.895, 5.77], [3.719, 5.015, 0.787], [4.423, 5.133, 7.415], [0.129, 1.705, 5.575], [6.518, 4.603, 1.376], [4.243, 8.957, 0.117], [2.19, 2.47, 7.183], [7.6, 7.077, 0.851], [3.511, 0.883, 3.868], [5.934, 0.007, 2.424], [8.302, 1.253, 2.01], [4.451, 0.804, 8.425], [4.332, 0.627, 6.99], [2.101, 8.531, 2.037], [2.038, 9.195, 5.658], [4.555, 8.292, 6.658], [3.854, 4.912, 4.367], [3.274, 7.564, 7.34], [6.983, 4.582, 7.064], [3.582, 7.601, 8.936], [7.934, 6.922, 5.927], [4.884, 1.384, 4.448], [0.779, 3.986, 3.189], [6.196, 7.317, 0.905], [1.201, 5.424, 9.126], [4.97, 1.861, 9.207], [6.925, 5.655, 8.082]]}}, "run_times": ["melt and quenches on learned NEPs in LAMMPS, and an anneal on PET-MAD-S 1.6, 6 runs (100 atoms): 6,981 to 7,140 s each on 4 vCPUs (AMD EPYC).", "r²SCAN+rVV10 relaxation in VASP, 6 runs (100 atoms): 348 to 1,006 s each on 16 vCPUs (AMD EPYC, Intel Xeon).", "r²SCAN response to a field in VASP, 3 runs (100 atoms): 931 to 1,084 s each on 16 vCPUs (AMD EPYC).", "r²SCAN+rVV10 force constants in VASP, 3 runs (100 atoms): 456 to 692 s each on 16 vCPUs (AMD EPYC).", "r²SCAN+rVV10 elastic constants in VASP, 6 runs (100 atoms): 624 to 1,023 s each on 16 vCPUs (AMD EPYC).", "HSE06 levels in VASP, 4 runs (100 atoms): 53 to 88 s each on 16 vCPUs (AMD EPYC, Intel Xeon).", "r²SCAN optical spectrum in VASP, 4 runs (100 atoms): 156 to 233 s each on 16 vCPUs (AMD EPYC, Intel Xeon).", "r²SCAN response to a field in VASP, with no result: 1,385 s on 16 vCPUs (Intel Xeon)."]}